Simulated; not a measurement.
{"formula": "FeNi5", "space_group": "Cmmm", "property": "surface energy and work function", "of": {"face": "(0 0 1)", "terminations": ["3 Ni, with FeNi2 at 1.76 Å beneath it as cut", "FeNi2, with 3 Ni at 1.76 Å beneath it as cut"]}, "method": {"name": "r²SCAN on a slab", "program": "dft", "known_error": "In our r²SCAN tests on four faces of Fe and Ni, work functions were 0.25 to 1.0 eV too low, and Fe's mean surface energy matched measurement; other magnets' are untested."}, "notes": ["The slab was started in the crystal's magnetic order, and no other was tried at the face.", "The surface stress is rough: in our test on one face of a metal, it went from 0.8 to 1.9 N/m with the mesh and the thickness.", "The moments are sizes, for each element's outermost atoms, however deep those lie. Each is within a sphere whose radius is about 0.4 of its atom's shortest bond, so a change in that bond at the face changes the value by that alone.", "The cut breaks 43.7 Ni–Ni (2.46 to 2.48 Å) and 21.8 Fe–Ni (2.48 Å) bonds per nm², for the two new faces together.", "The slab's two sides differ, so its energy and stress are their means, and any pair of numbers is in the order of the terminations.", "The slab is bare and stoichiometric. A learned potential (PET-OMat) chose its cut and starting positions, from which r²SCAN relaxed it, with its middle held. A reconstruction may have been missed, and no other thickness was tried.", "The remaining notes are on the crystal's structure and ground state.", "r²SCAN puts the magnetic metals Cr, Fe and Co too low in energy beside many of their compounds, so one that has been made can seem unstable, most of all where that element is among its competing phases.", "r²SCAN can give a metal moments that are too large, or that the real one lacks, and can choose the wrong order."], "values": {"mean_surface_energy_J_per_m2": 2.6, "work_function_eV": [4.77, 4.82], "mean_tensile_surface_stress_averaged_over_directions_N_per_m": 2.3, "outer_atoms_move_out_from_slab_middle_A": [{"Ni": -0.07}, {"Ni": -0.07, "Fe": 0.02}], "moment_within_spheres_of_topmost_atoms_μB": [{"Ni": 0.84, "Fe": 3.09}, {"Ni": 0.81, "Fe": 3.3}], "their_moment_within_spheres_in_the_crystal_μB": [{"Ni": 0.79, "Fe": 3.14}, {"Ni": 0.79, "Fe": 3.14}]}, "structure": {"cell": {"a": 3.505, "b": 10.454, "c": 3.514}, "sites": [["Fe", "2a", 0, 0, 0], ["Ni", "2c", 0.5, 0, 0.5], ["Ni", "4i", 0, 0.335, 0], ["Ni", "4j", 0, 0.1676, 0.5]], "relaxed_in": "r²SCAN", "starting_structure": "a calculated one from the Alexandria database", "slab": {"atoms": 18, "thickness_A": 10.5, "surface_cell": {"a": 3.5, "b": 5.51, "gamma": 108.5}}}, "ground_state": {"method": "r²SCAN", "program": "dft", "energy_above_hull_meV_per_atom": 3, "magnetic_order": "ferromagnetic"}, "run_times": {"this_property": ["The learned potential PET-OMat, first guess at the structure, which DFT may not use (6 atoms): 11 s on 4 vCPUs (AMD EPYC).", "The learned potential PET-OMat, screening and relaxations of candidate slabs, 3 runs (at most 96 atoms): from 32 s (1 face) to 2.4 min (13 faces) on 16 vCPUs (AMD EPYC), summing to 3.6 min.", "r²SCAN relaxation in a fixed cell, 3 runs (spin-polarised, cell with vacuum, 4 steps): from 28 s (12 atoms, 121 k-points) to 2.9 min (36 atoms, 48 k-points) on 16 vCPUs (AMD EPYC), summing to 4.6 min.", "r²SCAN single point, 6 runs (spin-polarised): from 27 s (6 atoms, 4,864 k-points) to 2.8 min (36 atoms, 99 k-points, cell with vacuum) on 16 vCPUs (AMD EPYC), summing to 7.4 min.", "Together these used 4.2 vCPU-hours.", "These runs were for 3 cuts of its faces together."]}}